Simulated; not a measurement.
{"formula": "VW5Mo2", "space_group": "I4/mmm", "property": "Bader charges", "method": {"name": "r²SCAN, with Bader's analysis of the density", "program": "our DFT code", "known_error": "In our tests on over 100 crystals, our DFT code's and VASP's mean charges of an element differed by 0.01 e in the median, and by about 0.3 e at most, in perchlorates, where our DFT code's match a calculation with all the electrons."}, "notes": ["A Bader charge is not an oxidation state: in a salt it's usually smaller, and in an alloy it also counts how the atoms share the space.", "Our own script averages the atoms' charges, and gives any maximum of the density on a bond between two like atoms of a non-metal or metalloid to those atoms.", "Electrons between the atoms, as in an electride, count as an atom's unless the density has a maximum there.", "The values leave out spin–orbit coupling."], "structure": {"cell": {"a": 6.281, "c": 6.281}, "sites": [["V", "2a", 0, 0, 0], ["W", "2b", 0, 0, 0.5], ["W", "8f", 0.25, 0.25, 0.25], ["Mo", "4c", 0, 0.5, 0]], "relaxed_in": "r²SCAN", "starting_structure": "a calculated one from the Alexandria database"}, "values": {"mean_charges_e": {"V": 0.87, "W": -0.19, "Mo": 0.05}, "mean_basin_volumes_Å3": {"V": 10.2, "W": 16.8, "Mo": 14.9}}, "ground_state": {"method": "r²SCAN", "program": "our DFT code", "energy_above_hull_meV_per_atom": 11, "magnetic_order": "none"}, "run_times": {"this_property": ["Our DFT code, r²SCAN single point with Bader charges (8 atoms, 9×9×9 k-mesh): 32 s on 4 vCPUs (AMD EPYC)."]}}